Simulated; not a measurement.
{"formula": "Sc3ZrFe", "space_group": "Pnma", "property": "magnetic ordering temperature, exchange couplings and magnons", "method": {"name": "r²SCAN linear response, with a classical Monte Carlo", "program": "The DFT code and UppASD 6.0.2"}, "notes": ["The spins are turned slightly, with all the electrons free to relax, and the energy is mapped on E = −Σ J e·e over pairs of unit vectors, so a positive J favours parallel spins.", "The response is on a k-mesh of 250 points, with 212 empty bands and a smearing of 0.1 eV.", "The Curie–Weiss temperature is much rougher than an ordering temperature, and can have the wrong sign where couplings compete.", "A coupling's neighbours are the number of such pairs that an atom of its first site has, on average.", "An element's sites are numbered as they come in the structure.", "The remaining notes are on the crystal's structure and ground state.", "r²SCAN puts the magnetic metals Cr, Fe and Co too low in energy beside many of their compounds, so one that has been made can seem unstable, most of all where that element is among its competing phases.", "r²SCAN can give a metal moments that are too large, or that the real one lacks, and can choose the wrong order."], "caution": "Some of these results are doubtful; see the notes after them.", "values": {"neel_temperature_K": 96, "mean_field_temperature_K": 121, "curie_weiss_temperature_K": -36, "model_keeps_the_order": true, "magnon_bandwidth_meV": 68, "fastest_magnon_speed_km_per_s": 23, "slowest_magnon_speed_km_per_s": 15, "mean_spins_within_spheres_μB": {"Fe": 1.19}, "chief_couplings": [{"pair": "Fe–Fe", "distance_Å": 4.54, "neighbours": 2, "spins": "opposed", "J_meV": -3.55}, {"pair": "Fe–Fe", "distance_Å": 4.94, "neighbours": 4, "spins": "parallel", "J_meV": 2.68}, {"pair": "Fe–Fe", "distance_Å": 6.71, "neighbours": 4, "spins": "opposed", "J_meV": -2.44}, {"pair": "Fe–Fe", "distance_Å": 6.71, "neighbours": 4, "spins": "opposed", "J_meV": -0.72}, {"pair": "Fe–Fe", "distance_Å": 7.33, "neighbours": 4, "spins": "opposed", "J_meV": -0.36}, {"pair": "Fe–Fe", "distance_Å": 8.03, "neighbours": 2, "spins": "parallel", "J_meV": 0.36}, {"pair": "Fe–Fe", "distance_Å": 9.53, "neighbours": 4, "spins": "parallel", "J_meV": -0.49}, {"pair": "Fe–Fe", "distance_Å": 10.75, "neighbours": 2, "spins": "parallel", "J_meV": -0.51}, {"pair": "Fe–Fe", "distance_Å": 10.75, "neighbours": 2, "spins": "parallel", "J_meV": -0.13}]}, "structure": {"cell": {"a": 5.762, "b": 9.071, "c": 8.026}, "sites": [["Sc", "4c", 0.2086, 0.25, 0.0388], ["Sc", "8d", 0.1191, 0.0297, 0.3345], ["Zr", "4c", 0.2321, 0.25, 0.6379], ["Fe", "4a", 0, 0, 0]], "relaxed_in": "r²SCAN", "starting_structure": "a calculated one from the Alexandria database"}, "ground_state": {"method": "r²SCAN", "program": "dft", "energy_above_hull_meV_per_atom": 169, "magnetic_order": "antiferromagnetic"}, "notes_on_the_results": {"notes": ["In this calculation it is a metal. The moment on Sc2 (0.15 μB) counts as induced, and not as a spin.", "All of one atom's couplings add up to: Fe +31.2 meV. In such a sum each counts as positive where it favours this order. The model fades them out between 7 and 14 Å, and each sum is of the faded ones, though the chief couplings are given whole. In the model, parallel spins lie 20 meV per spin above this order, with the structure held.", "In the model this order is stable against every small turn, so no spiral, canting or other order lies lower.", "Moments this small change their size as they turn, which the model leaves out, so the temperatures may be wrong by a factor of two or more.", "The magnons are from linear spin-wave theory without anisotropy. The higher magnons would be broadened by the electrons' spin flips. The model holds these small moments at a fixed size, so its magnons may be far off."]}, "run_times": {"this_property": ["r²SCAN single point (20 atoms, 54 k-points, spin-polarised, light settings): 21 s on 16 vCPUs (Intel Xeon).", "r²SCAN single point with exchange couplings (20 atoms, 250 k-points, spin-polarised): 1.8 h on 32 vCPUs (Intel Xeon).", "UppASD, classical Heisenberg Monte Carlo temperature scan with the model's ground state and spin waves (4 spins and 208 couplings per cell, supercells of some thousands of spins): 22 s on 16 vCPUs (AMD EPYC).", "Together these used 57 vCPU-hours."]}}